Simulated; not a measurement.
{"material": "amorphous Zr₇₃Si₂₇", "family": "amorphous metals", "design": {"base": "Zr", "second": "Si", "second_percent": 27, "third": null, "third_percent": 0, "fourth": null, "fourth_percent": 0}, "nominal_atomic_percent": {"Si": 27.0, "Zr": 73.0}, "method": "The learned potential PET-MAD-S 1.6 cooled 6 melts of about 100 atoms (starting temperature 2400 to 2800 K) at 27 to 31 K/ps, with its pressure corrected to DFT's, to 45% of their starting temperature, and then to 300 K in a few ps. r²SCAN then relaxed each glass's atoms and volume at 0 K. So fast a quench leaves more disorder than a real glass has, and the composition may really crystallise or unmix. VASP then calculated the cells in r²SCAN at one k-point, without spin. A cell counts as relaxed if no force is over 0.15 eV/Å. A learned potential proposes how the ions follow a strain, and directions in which it slides are pinned. That can leave one cell's modulus a fifth too high. The moduli are Voigt's averages, an upper bound. Neighbours are counted within the mean of their solid-angle shells, and their means are over the atoms. The mean bond length is over all those pairs. The check against measurements used each kind of bond's median instead, and not this mean. The formation energy is from the elements' crystals and molecules, whose runs had their own cutoff and k-meshes, with no correction.", "check_against_measurements": {"summary": "Against measurements on amorphous metals, this method's mean error, and its root-mean-square error in a change, were: density 3% high and 9% (31 cases); Young's modulus 9% low and 17% (58 cases, and 2 with no value). Over amorphous materials of all sorts, they were 1% high and 2% for 50 bond lengths, and 1% high and 13% for 53 coordination numbers. No formation energy or thermal conductivity was compared. Magnetisations were compared almost only for alloys rich in Fe, Co and Ni. The spins start parallel, so a dilute alloy can keep a moment here and really be no ferromagnet, as Co₄₅Y₅₅ did, with 0.12 T.", "properties": {"density": {"bar": "missed, with an error in a change of 9%, against a bar of 5.5% and 80% for predicting no change", "least_change_taken_as_resolved": "10%"}, "Young's modulus": {"bar": "missed, with an error in a change of 17% (20% among films), against a bar of 11% and 81% for predicting no change", "least_change_taken_as_resolved": "22%"}}}, "caution": "Some of these results are doubtful; see the notes after them.", "density_g_per_cm3": {"mean": 5.981, "standard_error": 0.01, "cells": 6}, "youngs_modulus_gpa": null, "mean_coordination": {"mean": 12.007, "standard_error": 0.041, "cells": 6}, "mean_bond_length_angstrom": {"mean": 3.118, "standard_error": 0.001, "cells": 6}, "formation_energy_ev_per_atom": {"mean": -0.44, "standard_error": 0.007, "cells": 6}, "reuss_lower_bound_on_youngs_modulus_gpa": null, "neighbours": {"Si": {"Si": {"number": 0.63, "median_distance_angstrom": 3.322}, "Zr": {"number": 8.895, "median_distance_angstrom": 2.824}}, "Zr": {"Si": {"number": 3.29, "median_distance_angstrom": 2.824}, "Zr": {"number": 9.635, "median_distance_angstrom": 3.28}}}, "notes_on_the_results": {"why_null": "Values of youngs_modulus_gpa and reuss_lower_bound_on_youngs_modulus_gpa that aren't known to be sound are left out.", "remarks": ["For Si–Si, over half of the pairs counted lie more than 0.4 Å beyond the sum of their covalent radii, so the figures may take in near contacts as well as bonds."]}, "run_times": ["melt and quench on the learned potential PET-MAD-S 1.6, 6 runs (100 atoms): 5,315 to 7,084 s each on 4 vCPUs (AMD EPYC, Intel Xeon).", "r²SCAN relaxation in VASP, 6 runs (100 atoms): 1,008 to 1,787 s each on 16 vCPUs (AMD EPYC, Intel Xeon).", "r²SCAN elastic constants in VASP, 6 runs (100 atoms): 1,131 to 2,564 s each on 16 vCPUs (AMD EPYC, Intel Xeon)."]}